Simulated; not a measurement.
{"formula": "Rb2TlMoBr6", "space_group": "Pmmn", "property": "orbital make-up of the electronic states", "method": {"name": "r²SCAN+U+rVV10 (U = 2.7 eV on Mo), with Löwdin's projections of the states", "program": "our DFT code", "known_error": "In our tests on eleven compounds of Cr to Ni, VASP's U, which acts on other orbitals than our DFT code's, gave the d states 1 to 9 points more of the valence edge, in one made the lowest empty state another band's, and moved the d states' centre up by up to 0.4 eV and the anion's p down by up to 0.6 in the five where those were compared, while another choice of orbitals often changes a share by 10 to 60% of itself."}, "notes": ["Our DFT code projects the states on free atoms' orbitals, made orthogonal by Löwdin's method, and our own script averages over energy, so counts and shares are approximate.", "A shell's centre is the mean energy of the middle 80% of its filled states, over all its element's atoms, and its marks are the means around their 10% and 90% points. Its count includes its share of the bonds, so a formally empty shell has one too.", "Energies are from the valence-band top, and states are counted down to −17 eV. A shell may have gaps between its marks, so its centre is a mean and needn't be a level. Weight in a distant band can pull a mark far out, and the centre too.", "The U lowers the filled states of the shell that it acts on and raises the empty ones, so these figures depend on its size.", "The shares of the highest filled and the lowest empty state are means over any states that are degenerate with them. Those within 0.3 eV can differ, since a flatter band nearby can outweigh that state.", "The rest of the states lies in shells that aren't named, such as most elements' outer s, or in no orbital, as between the atoms. Most metals' empty p shells aren't projected on, so their neighbours' counts and shares take in part of that weight.", "These states are calculated without spin–orbit coupling, which would split Br 4p, Rb 4p and Tl 6p.", "The remaining notes are on the crystal's structure and ground state.", "r²SCAN+U+rVV10 can choose the wrong magnetic order, or give one to a crystal that really has none."], "caution": "The crystal's structure or ground state is in some doubt; see the notes after the results.", "values": {"filled_shells": {"Rb 4p": {"electrons_per_atom": 6.0, "centre_eV": -9.8, "lower_mark_eV": -9.8, "upper_mark_eV": -9.8}, "Tl 6s": {"electrons_per_atom": 1.9, "centre_eV": -3.44, "lower_mark_eV": -5.0, "upper_mark_eV": -0.4}, "Tl 6p": {"electrons_per_atom": 0.9, "centre_eV": null, "lower_mark_eV": null, "upper_mark_eV": -1.0}, "Mo 4d": {"electrons_per_atom": 4.6, "centre_eV": -2.35, "lower_mark_eV": null, "upper_mark_eV": -0.2}, "Br 4p": {"electrons_per_atom": 5.5, "centre_eV": -1.6, "lower_mark_eV": -3.3, "upper_mark_eV": -0.5}}, "shares_within_0.3_eV_of_the_valence_band_top_percent": {"Br 4p": 61, "Mo 4d": 32, "Tl 6s": 5, "Tl 6p": 1, "the rest": 2}, "shares_within_0.3_eV_of_the_conduction_band_bottom_percent": {"Mo 4d": 50, "Br 4p": 21, "Tl 6p": 19, "Tl 6s": 1, "the rest": 10}, "shares_of_the_highest_filled_state_percent": {"Br 4p": 65, "Tl 6s": 25, "Mo 4d": 8, "the rest": 2}, "shares_of_the_lowest_empty_state_percent": {"Mo 4d": 52, "Tl 6p": 21, "Br 4p": 14, "Tl 6s": 1, "the rest": 12}}, "structure": {"origin_choice": 2, "cell": {"a": 7.601, "b": 11.279, "c": 8.685}, "sites": [["Rb", "4e", 0.25, 0.0311, 0.1934], ["Tl", "2a", 0.25, 0.25, 0.6957], ["Mo", "2b", 0.25, 0.75, 0.7973], ["Br", "4e", 0.25, 0.5181, 0.7981], ["Br", "4f", 0.5034, 0.25, 0.4122], ["Br", "4f", 0.5107, 0.25, 0.9848]], "relaxed_in": "r²SCAN+U+rVV10 (U = 2.7 eV on Mo)", "starting_structure": "a calculated one from the Alexandria database"}, "ground_state": {"method": "r²SCAN+U+rVV10", "program": "our DFT code", "energy_above_hull_meV_per_atom": 48, "magnetic_order": "antiferromagnetic"}, "notes_on_the_results": {"notes": ["Part of Tl 6p lies far down, among the s bands, which pull its lower mark down to −13.9 eV, and can pull its centre too, which comes out at −4.95 eV, so neither is given as a value.", "Part of Mo 4d lies far down, among the s bands, which pull its lower mark down to −4.9 eV, so that isn't given as a value.", "The highest energy at which Rb 4p holds most of the states is −9.72 eV, and the next band begins 4.45 eV above that.", "The remaining notes are on the crystal's structure and ground state.", "The ground state's band edges weren't searched for again with spin–orbit coupling, so its gap with that may be too wide.", "The gap in r²SCAN+U+rVV10 may be too narrow, but a U on Mo or W can also open a gap in a crystal that is really a metal."]}, "run_times": {"this_property": ["Our DFT code, r²SCAN+U+rVV10 single point with density of states (40 atoms, 36 k-points, 160-point k-mesh for the density of states, spin-polarised): 6.2 min on 16 vCPUs (Intel Xeon)."]}}